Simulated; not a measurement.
{"formula": "BeSiAs2", "space_group": "I-42d", "property": "point defect", "of": {"defect": "As vacancy"}, "method": {"name": "HSE06 supercell at one k-point, with the atoms held where r²SCAN left them after a search in PBEsol, and corrected for its size", "program": "VASP 6.6.1, with our DFT code for the band gap and the permittivities, and pydefect 0.10.1 for the correction", "known_error": "Seven anion vacancies' levels were 0.5 eV from measured ones on average."}, "notes": ["Charges from +3 to −1 were calculated, in a supercell of 48 atoms whose images lie 10.0 Å apart. There, at one mean-value k-point, away from Γ, VASP relaxed twelve defect structures with PBEsol, and then, with r²SCAN, the best at each charge that the defect held. A relaxation stops, often at its first step in the second functional, once it is predicted to gain under 4 meV more in the first or 8 meV in the second, and that gain is counted. One that runs out of steps may have up to 50 meV left. The size correction (after Kumagai and Oba) uses a static permittivity of 10.5 to 10.8 by axis.", "The remaining notes are on the crystal's structure and ground state.", "The gap in r²SCAN is typically 20 to 30% too narrow, by our tests."], "structure": {"cell": {"a": 5.334, "c": 10.646}, "sites": [["Be", "4a", 0, 0, 0], ["Si", "4b", 0, 0, 0.5], ["As", "8d", 0.2331, 0.25, 0.125]], "relaxed_in": "r²SCAN", "starting_structure": "a calculated one from the Materials Project"}, "values": {"host_band_gap_eV": 1.66, "stable_charges": [1, 0, -1], "transition_levels": [{"charges": "+1/0", "above_valence_band_eV": 0.68, "below_conduction_band_eV": 0.97}, {"charges": "0/-1", "above_valence_band_eV": 1.3, "below_conduction_band_eV": 0.36}]}, "ground_state": {"method": "r²SCAN", "program": "our DFT code", "energy_above_hull_meV_per_atom": 0, "magnetic_order": "none"}, "notes_on_the_results": {"notes": ["VASP then ran HSE06 on three of the defect's structures and on the perfect cell, with the atoms held. Those are the states that were stable in r²SCAN or might become so, and the hybrid hasn't tested any other charge. The valence-band top is the perfect cell's highest level, moved by r²SCAN's step from its k-point to the true top, and the gap of 1.7 eV is HSE06's by our DFT code.", "As the Fermi level rises through the gap, the defect's charge goes from +1 to 0, then −1. (+1/0) lies 0.68 eV above the valence-band top and 0.97 eV below the conduction-band bottom. (0/−1) lies 1.30 eV above the valence-band top and 0.36 eV below the conduction-band bottom.", "Counting from the valence-band top, the study from r²SCAN's energies, in the same gap, has (+1/0) at 0.64 eV; (0/−1) at 1.30 eV.", "At a charge of +1, its 2 nearest Be (at first 2.26 Å away) move about 0.4 Å outwards, and its 2 nearest Si (at first 2.36 Å away) move about 0.2 Å inwards. At a charge of 0, with one unpaired electron and 52% of the atoms' spin on two Si, its 2 nearest Be (at first 2.26 Å away) move about 0.3 Å outwards, and its 2 nearest Si (at first 2.36 Å away) move about 0.25 Å inwards. At a charge of −1, its 2 nearest Be (at first 2.26 Å away) move by up to 0.3 Å outwards and 0.4 Å inwards, and its 2 nearest Si (at first 2.36 Å away) move about 0.3 Å inwards."]}, "run_times": {"this_property": ["Our DFT code, r²SCAN single point (8 atoms, 75 k-points): 7 s on 4 vCPUs (AMD EPYC).", "Our DFT code, HSE06 single point with band energies (8 atoms, 5×5×5 k-mesh, bands at 2 k-points): 38 s on 16 vCPUs (AMD EPYC).", "Our DFT code, r²SCAN single point with band energies (8 atoms, 147 k-points, bands at 4 k-points): 8 s on 4 vCPUs (AMD EPYC).", "Our DFT code, r²SCAN DFPT Γ-point phonons, permittivity and Born charges with their ground state (8 atoms, 147 k-points, further k-points of its own for the field's response): 25 s on 16 vCPUs (AMD EPYC).", "pydefect, finite-size charge corrections, 13 runs: 2 to 4 s each on 4 vCPUs, summing to 36 s.", "Its runs, timed or not, include those on the perfect crystal, and the semilocal search for the defect's structures."]}}